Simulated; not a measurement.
{"formula": "HgCrO4", "space_group": "Cmcm", "property": "vacancy", "of": {"defect": "Cr vacancy", "charge": 0}, "method": {"name": "r²SCAN supercell, relaxed in a fixed cell", "program": "dft", "known_error": "In 25 pure metals the vacancy's energy was 0.3 eV from the measured one on average and up to 1.1 eV off, and five vacancies other than O's in compounds with a gap were 0.2 to 1.1 eV too low; no alloy or metallic compound was checked, and of magnetic compounds only two oxides, whose O vacancies were 0.3 and 0.9 eV too high."}, "notes": ["It is in a supercell of 96 atoms that repeats every 11.5 Å.", "In the compound the chemical potential of Cr is at most its element's, and wherever it is lower, the vacancy costs less by as much.", "Only the neutral defect was calculated, though in a crystal with a gap a charged one may cost less.", "The values leave out spin–orbit coupling.", "The remaining notes are on the crystal's structure and ground state.", "The gap in r²SCAN is typically 20 to 30% too narrow, by our tests."], "caution": "Some of these results are doubtful; see the notes after them.", "values": {"formation_energy_with_its_atom_put_in_its_element_eV": 9.51, "element_as": "antiferromagnetic bcc Cr (space group Im-3m)", "change_of_net_moment_muB": 0.0}, "structure": {"cell": {"a": 5.734, "b": 8.803, "c": 7.135}, "sites": [["Hg", "4a", 0, 0, 0], ["Cr", "4c", 0, 0.3624, 0.25], ["O", "8f", 0, 0.2583, 0.0637], ["O", "8g", 0.2403, 0.4716, 0.25]], "relaxed_in": "r²SCAN", "starting_structure": "a calculated one from the Materials Project"}, "ground_state": {"method": "r²SCAN", "program": "dft", "energy_above_hull_meV_per_atom": 0, "magnetic_order": "none"}, "notes_on_the_results": {"notes": ["Those differ slightly, which adds to the error of any difference between the runs, and can by itself fail a check.", "With no atom moved, it would take 19.47 eV in a run without spin, and perhaps far less with spin.", "Relaxing moves the nearest atoms: 4 O by between 1.01 Å inwards and 0.21 Å outwards. That counts only the distance from the site, and the whole move is up to 1.65 Å. The distances that shorten by 0.4 Å or more, to under 3.6 Å, are 1 O–O from 2.66 to 1.34 Å, 2 O–O from 2.68 to 1.47 Å, 1 Hg–O from 3.60 to 2.87 Å, 1 Hg–O from 3.60 to 3.10 Å, 1 Hg–O from 4.74 to 3.12 Å, 1 Hg–O from 4.74 to 3.54 Å and 2 more, which may include new bonds.", "The crystal's gap in r²SCAN is 1.76 eV, and the vacancy leaves no level deep in it, and no free electrons or holes. Its filled levels lie up to about 0.3 eV above the valence band.", "A learned potential (PET-OMat) gave DFT its first guess. It also pushed the atoms around this vacancy to look for other minima, and the lowest that it reached in that way led DFT to a higher form. Five further starting structures for DFT had a new bond between two of the vacancy's anions, or one anion moved into the empty site. One of the first kind gave the lowest form. Also relaxed: the same site from a pushed guess, 0.03 eV higher (its largest move is O's 1.48 Å and its shortest new contact is O–O at 1.38 Å); the same site from a starting structure with bonded anions, 0.27 eV higher (its largest move is O's 1.17 Å, its shortest new contact is O–O at 1.21 Å and its highest filled level lies about 1.7 eV above the valence band); the same site from a starting structure with an anion in the empty site, 0.48 eV higher (its largest move is O's 1.69 Å and its shortest new contact is O–O at 1.28 Å); the same site from a starting structure with an anion in the empty site, 0.70 eV higher; the same site from the undistorted crystal, 1.07 eV higher."]}, "run_times": {"this_property": ["The learned potential PET-OMat, relaxations of a supercell with a vacancy (95 atoms, 1 defect position): 3.2 min on 16 vCPUs (AMD EPYC).", "r²SCAN relaxation in a fixed cell, 10 runs (4 k-points): from 43 s (95 atoms, 12 steps) to 2.6 min (95 atoms, 15 steps) on 16 vCPUs (AMD EPYC), summing to 14 min.", "r²SCAN single point, 14 runs (95 atoms): from 27 s to 66 s (both of those: 4 k-points, spin-polarised) on 16 vCPUs, summing to 10 min.", "r²SCAN single point, 3 runs: from 6 s (12 atoms, 32 k-points) to 61 s (95 atoms, 4 k-points) on 4 vCPUs (AMD EPYC), summing to 77 s.", "r²SCAN single point, 4 runs (95 atoms, 4 k-points, spin-polarised): 2.9 to 12 min each on 16 vCPUs (AMD EPYC), summing to 26 min.", "r²SCAN relaxation in a fixed cell, 2 runs (95 atoms, 4 k-points, spin-polarised, 7 steps): 14 to 34 min each on 16 vCPUs (AMD EPYC).", "Together these used 27 vCPU-hours.", "Its runs, timed or not, include those on the perfect crystal, but not any shared ones behind its element's energy."]}}